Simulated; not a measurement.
{"formula": "IrPdZn5", "space_group": "P4/mmm", "property": "Mössbauer parameters", "of": {"nucleus": "193Ir"}, "method": {"name": "r²SCAN", "program": "dft", "known_error": "These runs use's own PAW data, which differ from the ground state's."}, "notes": ["Spin–orbit coupling is left out, which can move the gradients at and beside Ir. In our tests it moved some heavy elements' by next to nothing, and Bi's in Bi₂Se₃ by over half.", "The line was fitted to shifts from −2.26 to +0.26 mm/s, so one outside that range may be further off."], "values": {"sites": {"Ir": {"isomer_shift_mm_per_s": 0.29, "quadrupole_splitting_mm_per_s": 0.08, "Vzz_1e21_V_per_m2": 0.53, "asymmetry": 0, "Vzz_axis": "along c (towards a neighbouring Zn)"}}}, "structure": {"cell": {"a": 4.364, "c": 5.557}, "sites": [["Ir", "1a", 0, 0, 0], ["Pd", "1d", 0.5, 0.5, 0.5], ["Zn", "1b", 0, 0, 0.5], ["Zn", "4i", 0, 0.5, 0.2341]], "relaxed_in": "r²SCAN", "starting_structure": "a calculated one from the Alexandria database"}, "ground_state": {"method": "r²SCAN", "program": "dft", "energy_above_hull_meV_per_atom": 98, "magnetic_order": "none"}, "notes_on_the_results": {"notes": ["The parameters are for atoms at rest. Velocities are for the γ ray of 73 keV. The splitting has the sign of eQVzz, for the ground level's tabulated quadrupole moment Q of +751 mb (Stone, IAEA, INDC(NDS)-0833, 2021).", "At Ir, a coarser mesh of k-points changes the quadrupole splitting by 0.01 mm/s.", "By Löwdin's projections in the DFT code, Ir's d orbitals hold 8.69 electrons, and dxy + dx²−y² − (dxz + dyz)/2 − dz² is +0.11, with z along the axis of Vzz. These counts move charge from anions to cations, so they compare only between sites with like neighbours, and to about 0.03 electron. A positive imbalance makes Vzz more positive, but uneven p orbitals, which aren't counted, often outweigh it.", "The isomer shift is against Ir metal, from the density at the nucleus by a straight line that is fitted to the measured shifts of 7 sites. So few sites make the known error itself unsure, and five of them are complex ions, which we calculated in salts of our own choice."]}, "run_times": {"this_property": ["r²SCAN single point with electric field gradients (7 atoms, 3,718 k-points): 50 s on 4 vCPUs (Intel Xeon).", "r²SCAN single point with electric field gradients on a coarser k-mesh as a check (7 atoms, 1,728 k-points): 15 s on 4 vCPUs (Intel Xeon).", "r²SCAN single point (7 atoms, 768 k-points): 24 s on 4 vCPUs (Intel Xeon).", "Together these used 5.9 vCPU-minutes."]}}